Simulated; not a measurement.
{"formula": "Y3Cu2Sn4", "space_group": "C2/m", "property": "orbital make-up of the electronic states", "method": {"name": "r²SCAN, with Löwdin's projections of the states", "program": "our DFT code", "known_error": "In our tests on 61 crystals, our DFT code and VASP agreed within 0.05 eV on a centre and 1 point on a share nine times in ten, but another choice of orbitals often changes a share by 10 to 60% of itself, and typically moves a centre by 0.1 eV, or by 0.3 for an early metal's d and 0.7 for a metal's p."}, "notes": ["Our DFT code projects the states on free atoms' orbitals, made orthogonal by Löwdin's method, and our own script averages over energy, so counts and shares are approximate.", "A shell's centre is the mean energy of the middle 80% of its filled states, over all its element's atoms, and its marks are the means around their 10% and 90% points. Its count includes its share of the bonds, so a formally empty shell has one too.", "Energies are from the Fermi level, and states are counted down to −12 eV, or −17 for Y 4d, Sn 5s and Sn 5p. A shell may have gaps between its marks, so its centre is a mean and needn't be a level. Weight in a distant band can pull a mark far out, and the centre too.", "Densities of states are of both spins, and are converged to about 5%, except beside narrow peaks and in dips. Those at the Fermi level are averaged over about 0.1 eV, so beside a steep edge they take in its tail.", "The rest of the states lies in shells that aren't named, such as most elements' outer s, or in no orbital, as between the atoms. Most metals' empty p shells aren't projected on, so their neighbours' counts and shares take in part of that weight.", "The d shell of Y is wide enough to take in part of the neighbours' states, so its weight in the filled states and at the Fermi level can be too high.", "These states are calculated without spin–orbit coupling, which would split Sn 5p."], "values": {"filled_shells": {"Y 4d": {"electrons_per_atom": 2.2, "centre_eV": -2.38, "lower_mark_eV": -7.0, "upper_mark_eV": -0.4}, "Cu 3d": {"electrons_per_atom": 9.7, "centre_eV": -3.56, "lower_mark_eV": -4.2, "upper_mark_eV": -2.6}, "Sn 5s": {"electrons_per_atom": 1.4, "centre_eV": -7.87, "lower_mark_eV": -9.6, "upper_mark_eV": -3.7}, "Sn 5p": {"electrons_per_atom": 3.0, "centre_eV": -2.88, "lower_mark_eV": -5.9, "upper_mark_eV": -1.0}}, "states_at_the_fermi_level_per_eV_per_atom": 0.28, "mean_states_per_eV_per_atom_in_ranges_from_the_fermi_level": {"−1.5 to 0 eV": 0.43, "−0.3 to 0 eV": 0.33, "0 to 0.3 eV": 0.29, "0 to 1.5 eV": 0.42}, "shares_at_the_fermi_level_percent": {"Y 4d": 57, "Sn 5p": 31, "Cu 3d": 5, "Sn 5s": 2, "the rest": 5}, "states_at_the_fermi_level_per_eV_per_atom_of_its_element": {"Y 4d": 0.48, "Cu 3d": 0.066, "Sn 5s": 0.012, "Sn 5p": 0.2}}, "structure": {"cell": {"a": 11.429, "b": 4.405, "c": 8.588, "beta": 105.34}, "sites": [["Y", "2a", 0, 0, 0], ["Y", "4i", 0.3717, 0, 0.3089], ["Cu", "4i", 0.2937, 0, 0.6059], ["Sn", "4i", 0.0797, 0, 0.3838], ["Sn", "4i", 0.2967, 0, 0.915]], "relaxed_in": "r²SCAN", "starting_structure": "a calculated one from the Alexandria database"}, "ground_state": {"method": "r²SCAN", "program": "our DFT code", "energy_above_hull_meV_per_atom": 43, "magnetic_order": "none"}, "notes_on_the_results": {"notes": ["Within 1.5 eV of the Fermi level the density of states, per eV and atom and averaged over about 0.1 eV, is highest (0.82) at the upper end of that range. Within 1.5 eV of the Fermi level it is lowest (0.23) at +0.90 eV."]}, "run_times": {"this_property": ["Our DFT code, r²SCAN single point with density of states (9 atoms, 405 k-points, 2,048-point k-mesh for the density of states): 47 s on 16 vCPUs (AMD EPYC)."]}}